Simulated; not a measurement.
{"material": "amorphous Tm₀.₈Ti₀.₂O₁.₆ on GaN", "family": "amorphous insulators on GaN and silicon carbide", "design": {"channel": "GaN", "host": "Tm", "guest": "Ti", "share": 0.2, "nitrogen": 0}, "what": "one periodic stack of amorphous Tm₀.₈Ti₀.₂O₁.₆ and GaN(0001), with two interfaces", "formula": "Ga120Ti8Tm32H18N120O73", "method": "Quenched from the melt with the learned potential PET-MAD, and partly relaxed in r²SCAN (our DFT code) with the channel's inner planes held. The barriers use this stack's line-up, HSE06 edges for the channel, and dielectric-dependent PBE0 edges for the vibrating glass. The channel is two mirrored halves, whose backs are capped with hydrogen and face each other across a gap.", "check_against_measurements": {"summary": "Barriers for holes were compared with 18 photoemission values from three groups, mostly of simple oxides on GaN. A change of insulator within one group's values was 0.63 eV off, against 1.03 eV for predicting no change, but among the metal oxides alone it was hardly better than predicting no change. Barriers for electrons failed the same check (1.6 eV off, no better than no change), and oxynitrides, the interface's own dipole and the other properties are unchecked.", "properties": {"barrier for holes": {"bar": "missed, with an error in a change of 0.63 eV, where 0.5 was allowed and predicting no change gives 1.03", "least_change_taken_as_resolved": "0.65 eV"}}, "failed": {"barrier for electrons": "an error in a change of 1.63 eV, against a bar of 0.50 and 1.60 for predicting no change"}}, "known_limit": "Against 12 measured cases on GaN and SiC, ten of this method's conduction edges were within about 0.8 eV, as often high as low. MgO's was about 3 eV too low, and that of an oxide of Al and Ti 1.5 eV too high. So a change in the barrier for electrons between insulators was no better than predicting none. Where our DFT code holds a lanthanide's 4f shell in the core, it uses pslibrary's PAW files with an added f projector. That projector was set by agreement with VASP, so a repeat in VASP isn't wholly independent.", "caveats": ["The learned potential treated Tm as Lu. DFT has Tm with its 4f shell in the core, so the edges leave out any 4f levels.", "By our own rule, a cell is partly crystallised if its cations' strongest Bragg peak is over half a perfect crystal's. Glassy ones have 0.15 to 0.4 of it, and some lie between.", "The hybrid's gaps of these glasses can miss those of real films by about 2 eV either way. Silica's is 9.9 eV against a measured 8.9 (Afanas'ev and Stesmans, 2000), and MgO's barriers on GaN are 2.3 eV for holes and 0.1 for electrons, against a measured 1.2 and 2.8 (Supardan and colleagues, 2019)."], "quench_ps": 13.8, "partly_crystallised": false, "strongest_bragg_peak_of_the_cations": 0.371, "barriers_ev": {"electrons": 1.57, "holes": 0.875}, "r2scan_gap_at_one_k_point_ev": 2.419, "largest_force_left_ev_angstrom": 0.09, "structure_from_learned_potential": {"lattice_angstrom": [[9.567, 5.524, 0.0], [-9.567, 5.524, 0.0], [0.0, 0.0, 44.914]], "sites_fractional": [["Ga", 0.0003, 0.5022, 0.6163], ["Ga", 0.1628, 0.8322, 0.6232], ["Ga", 0.0004, 0.001, 0.6272], ["Ga", 0.1682, 0.333, 0.6245], ["Ga", 0.338, 0.6819, 0.6228], ["Ga", 0.3373, 0.165, 0.6248], ["Ga", 0.498, 0.5025, 0.6255], ["Ga", 0.6674, 0.8365, 0.6255], ["Ga", 0.5112, 0.0078, 0.6248], ["Ga", 0.6685, 0.3384, 0.6263], ["Ga", 0.8306, 0.6687, 0.6226], ["Ga", 0.8361, 0.1735, 0.6254], ["N", 0.1659, 0.6686, 0.6083], ["N", 0.3361, 0.9969, 0.6104], ["N", 0.1676, 0.1665, 0.6111], ["N", 0.332, 0.5051, 0.6116], ["N", 0.5082, 0.8416, 0.6093], ["N", 0.5006, 0.3373, 0.6112], ["N", 0.6633, 0.6678, 0.61], ["N", 0.8357, 0.0047, 0.6123], ["N", 0.6731, 0.1753, 0.6098], ["N", 0.8346, 0.5044, 0.6095], ["N", 0.9974, 0.8362, 0.61], ["N", 0.0041, 0.3363, 0.6097], ["Ga", 0.1681, 0.6684, 0.5651], ["Ga", 0.3345, 0.9998, 0.567], ["Ga", 0.1667, 0.1657, 0.5674], ["Ga", 0.3334, 0.5005, 0.5673], ["Ga", 0.5021, 0.8354, 0.5664], ["Ga", 0.5001, 0.3339, 0.5674], ["Ga", 0.6654, 0.6669, 0.5667], ["Ga", 0.8338, 0.0003, 0.5678], ["Ga", 0.6674, 0.1677, 0.567], ["Ga", 0.8312, 0.5, 0.5657], ["Ga", 0.9998, 0.8344, 0.5667], ["Ga", 0.0004, 0.3317, 0.5658], ["N", 0.0, 0.5, 0.5526], ["N", 0.1667, 0.8333, 0.5526], ["N", 0.0, 0.0, 0.5526], ["N", 0.1667, 0.3333, 0.5526], ["N", 0.3333, 0.6667, 0.5526], ["N", 0.3333, 0.1667, 0.5526], ["N", 0.5, 0.5, 0.5526], ["N", 0.6667, 0.8333, 0.5526], ["N", 0.5, 0.0, 0.5526], ["N", 0.6667, 0.3333, 0.5526], ["N", 0.8333, 0.6667, 0.5526], ["N", 0.8333, 0.1667, 0.5526], ["Ga", 0.0, 0.5, 0.509], ["Ga", 0.1667, 0.8333, 0.509], ["Ga", 0.0, 0.0, 0.509], ["Ga", 0.1667, 0.3333, 0.509], ["Ga", 0.3333, 0.6667, 0.509], ["Ga", 0.3333, 0.1667, 0.509], ["Ga", 0.5, 0.5, 0.509], ["Ga", 0.6667, 0.8333, 0.509], ["Ga", 0.5, 0.0, 0.509], ["Ga", 0.6667, 0.3333, 0.509], ["Ga", 0.8333, 0.6667, 0.509], ["Ga", 0.8333, 0.1667, 0.509], ["N", 0.1667, 0.6667, 0.4948], ["N", 0.3333, 1.0, 0.4948], ["N", 0.1667, 0.1667, 0.4948], ["N", 0.3333, 0.5, 0.4948], ["N", 0.5, 0.8333, 0.4948], ["N", 0.5, 0.3333, 0.4948], ["N", 0.6667, 0.6667, 0.4948], ["N", 0.8333, 1.0, 0.4948], ["N", 0.6667, 0.1667, 0.4948], ["N", 0.8333, 0.5, 0.4948], ["N", 0.0, 0.8333, 0.4948], ["N", 1.0, 0.3333, 0.4948], ["Ga", 0.1667, 0.6667, 0.4512], ["Ga", 0.3333, 1.0, 0.4512], ["Ga", 0.1667, 0.1667, 0.4512], ["Ga", 0.3333, 0.5, 0.4512], ["Ga", 0.5, 0.8333, 0.4512], ["Ga", 0.5, 0.3333, 0.4512], ["Ga", 0.6667, 0.6667, 0.4512], ["Ga", 0.8333, 1.0, 0.4512], ["Ga", 0.6667, 0.1667, 0.4512], ["Ga", 0.8333, 0.5, 0.4512], ["Ga", 0.0, 0.8333, 0.4512], ["Ga", 1.0, 0.3333, 0.4512], ["N", 0.0, 0.5, 0.437], ["N", 0.1667, 0.8333, 0.437], ["N", 0.0, 0.0, 0.437], ["N", 0.1667, 0.3333, 0.437], ["N", 0.3333, 0.6667, 0.437], ["N", 0.3333, 0.1667, 0.437], ["N", 0.5, 0.5, 0.437], ["N", 0.6667, 0.8333, 0.437], ["N", 0.5, 0.0, 0.437], ["N", 0.6667, 0.3333, 0.437], ["N", 0.8333, 0.6667, 0.437], ["N", 0.8333, 0.1667, 0.437], ["Ga", 0.0, 0.5, 0.3934], ["Ga", 0.1667, 0.8333, 0.3934], ["Ga", 0.0, 0.0, 0.3934], ["Ga", 0.1667, 0.3333, 0.3934], ["Ga", 0.3333, 0.6667, 0.3934], ["Ga", 0.3333, 0.1667, 0.3934], ["Ga", 0.5, 0.5, 0.3934], ["Ga", 0.6667, 0.8333, 0.3934], ["Ga", 0.5, 0.0, 0.3934], ["Ga", 0.6667, 0.3333, 0.3934], ["Ga", 0.8333, 0.6667, 0.3934], ["Ga", 0.8333, 0.1667, 0.3934], ["N", 0.1667, 0.6667, 0.3791], ["N", 0.3333, 1.0, 0.3791], ["N", 0.1667, 0.1667, 0.3791], ["N", 0.3333, 0.5, 0.3791], ["N", 0.5, 0.8333, 0.3791], ["N", 0.5, 0.3333, 0.3791], ["N", 0.6667, 0.6667, 0.3791], ["N", 0.8333, 1.0, 0.3791], ["N", 0.6667, 0.1667, 0.3791], ["N", 0.8333, 0.5, 0.3791], ["N", 0.0, 0.8333, 0.3791], ["N", 1.0, 0.3333, 0.3791], ["H", 0.3333, 1.0, 0.3564], ["H", 0.1667, 0.1667, 0.3564], ["H", 0.3333, 0.5, 0.3564], ["H", 0.5, 0.8333, 0.3564], ["H", 0.6667, 0.6667, 0.3564], ["H", 0.6667, 0.1667, 0.3564], ["H", 0.8333, 0.5, 0.3564], ["H", 0.0, 0.8333, 0.3564], ["H", 1.0, 0.3333, 0.3564], ["Ga", 0.0004, 0.5011, 0.9996], ["Ga", 0.1672, 0.8331, 0.0005], ["Ga", 0.9961, 0.9989, 0.9997], ["Ga", 0.1669, 0.3362, 0.0004], ["Ga", 0.3344, 0.6706, 0.0003], ["Ga", 0.3286, 0.1666, 0.0], ["Ga", 0.495, 0.4976, 0.9995], ["Ga", 0.6647, 0.8358, 0.9999], ["Ga", 0.4984, 0.0003, 0.0003], ["Ga", 0.6657, 0.3343, 0.0028], ["Ga", 0.8312, 0.6665, 0.0021], ["Ga", 0.8328, 0.1659, 0.9998], ["N", 0.1666, 0.6672, 0.0146], ["N", 0.3319, 0.0013, 0.0142], ["N", 0.1621, 0.1662, 0.0141], ["N", 0.3343, 0.5035, 0.0141], ["N", 0.4998, 0.8357, 0.015], ["N", 0.4965, 0.3327, 0.0146], ["N", 0.6625, 0.6665, 0.0135], ["N", 0.8309, 0.9999, 0.0145], ["N", 0.6665, 0.167, 0.0142], ["N", 0.8342, 0.501, 0.015], ["N", 0.9996, 0.8329, 0.0142], ["N", 0.9982, 0.333, 0.0141], ["Ga", 0.1667, 0.6667, 0.0579], ["Ga", 0.3333, 0.0003, 0.0578], ["Ga", 0.1659, 0.1664, 0.0577], ["Ga", 0.3337, 0.5007, 0.0578], ["Ga", 0.5002, 0.8337, 0.058], ["Ga", 0.499, 0.3332, 0.0581], ["Ga", 0.6656, 0.6667, 0.0577], ["Ga", 0.8331, 0.0001, 0.0578], ["Ga", 0.6669, 0.1662, 0.0579], ["Ga", 0.8343, 0.5003, 0.0583], ["Ga", 0.0005, 0.8338, 0.0579], ["Ga", 0.9997, 0.3332, 0.0576], ["N", 0.0, 0.5, 0.0721], ["N", 0.1667, 0.8333, 0.0721], ["N", 0.0, 0.0, 0.0721], ["N", 0.1667, 0.3333, 0.0721], ["N", 0.3333, 0.6667, 0.0721], ["N", 0.3333, 0.1667, 0.0721], ["N", 0.5, 0.5, 0.0721], ["N", 0.6667, 0.8333, 0.0721], ["N", 0.5, 0.0, 0.0721], ["N", 0.6667, 0.3333, 0.0721], ["N", 0.8333, 0.6667, 0.0721], ["N", 0.8333, 0.1667, 0.0721], ["Ga", 0.0, 0.5, 0.1157], ["Ga", 0.1667, 0.8333, 0.1157], ["Ga", 0.0, 0.0, 0.1157], ["Ga", 0.1667, 0.3333, 0.1157], ["Ga", 0.3333, 0.6667, 0.1157], ["Ga", 0.3333, 0.1667, 0.1157], ["Ga", 0.5, 0.5, 0.1157], ["Ga", 0.6667, 0.8333, 0.1157], ["Ga", 0.5, 0.0, 0.1157], ["Ga", 0.6667, 0.3333, 0.1157], ["Ga", 0.8333, 0.6667, 0.1157], ["Ga", 0.8333, 0.1667, 0.1157], ["N", 0.1667, 0.6667, 0.1299], ["N", 0.3333, 1.0, 0.1299], ["N", 0.1667, 0.1667, 0.1299], ["N", 0.3333, 0.5, 0.1299], ["N", 0.5, 0.8333, 0.1299], ["N", 0.5, 0.3333, 0.1299], ["N", 0.6667, 0.6667, 0.1299], ["N", 0.8333, 1.0, 0.1299], ["N", 0.6667, 0.1667, 0.1299], ["N", 0.8333, 0.5, 0.1299], ["N", 0.0, 0.8333, 0.1299], ["N", 1.0, 0.3333, 0.1299], ["Ga", 0.1667, 0.6667, 0.1735], ["Ga", 0.3333, 1.0, 0.1735], ["Ga", 0.1667, 0.1667, 0.1735], ["Ga", 0.3333, 0.5, 0.1735], ["Ga", 0.5, 0.8333, 0.1735], ["Ga", 0.5, 0.3333, 0.1735], ["Ga", 0.6667, 0.6667, 0.1735], ["Ga", 0.8333, 1.0, 0.1735], ["Ga", 0.6667, 0.1667, 0.1735], ["Ga", 0.8333, 0.5, 0.1735], ["Ga", 0.0, 0.8333, 0.1735], ["Ga", 1.0, 0.3333, 0.1735], ["N", 0.0, 0.5, 0.1877], ["N", 0.1667, 0.8333, 0.1877], ["N", 0.0, 0.0, 0.1877], ["N", 0.1667, 0.3333, 0.1877], ["N", 0.3333, 0.6667, 0.1877], ["N", 0.3333, 0.1667, 0.1877], ["N", 0.5, 0.5, 0.1877], ["N", 0.6667, 0.8333, 0.1877], ["N", 0.5, 0.0, 0.1877], ["N", 0.6667, 0.3333, 0.1877], ["N", 0.8333, 0.6667, 0.1877], ["N", 0.8333, 0.1667, 0.1877], ["Ga", 0.0, 0.5, 0.2313], ["Ga", 0.1667, 0.8333, 0.2313], ["Ga", 0.0, 0.0, 0.2313], ["Ga", 0.1667, 0.3333, 0.2313], ["Ga", 0.3333, 0.6667, 0.2313], ["Ga", 0.3333, 0.1667, 0.2313], ["Ga", 0.5, 0.5, 0.2313], ["Ga", 0.6667, 0.8333, 0.2313], ["Ga", 0.5, 0.0, 0.2313], ["Ga", 0.6667, 0.3333, 0.2313], ["Ga", 0.8333, 0.6667, 0.2313], ["Ga", 0.8333, 0.1667, 0.2313], ["N", 0.1667, 0.6667, 0.2456], ["N", 0.3333, 1.0, 0.2456], ["N", 0.1667, 0.1667, 0.2456], ["N", 0.3333, 0.5, 0.2456], ["N", 0.5, 0.8333, 0.2456], ["N", 0.5, 0.3333, 0.2456], ["N", 0.6667, 0.6667, 0.2456], ["N", 0.8333, 1.0, 0.2456], ["N", 0.6667, 0.1667, 0.2456], ["N", 0.8333, 0.5, 0.2456], ["N", 0.0, 0.8333, 0.2456], ["N", 1.0, 0.3333, 0.2456], ["H", 0.3333, 1.0, 0.2683], ["H", 0.1667, 0.1667, 0.2683], ["H", 0.3333, 0.5, 0.2683], ["H", 0.5, 0.8333, 0.2683], ["H", 0.6667, 0.6667, 0.2683], ["H", 0.6667, 0.1667, 0.2683], ["H", 0.8333, 0.5, 0.2683], ["H", 0.0, 0.8333, 0.2683], ["H", 1.0, 0.3333, 0.2683], ["O", 0.6322, 0.995, 0.9113], ["O", 0.4997, 0.007, 0.9591], ["Ti", 0.8689, 0.751, 0.755], ["Tm", 0.7432, 0.2857, 0.8118], ["O", 0.4019, 0.5912, 0.7247], ["Tm", 0.9655, 0.4759, 0.8754], ["O", 0.6532, 0.8519, 0.9587], ["O", 0.9119, 0.313, 0.8417], ["O", 0.4987, 0.1908, 0.9076], ["O", 0.0783, 0.4718, 0.703], ["O", 0.5721, 0.2052, 0.7817], ["Tm", 0.6825, 0.2117, 0.6923], ["O", 0.0176, 0.6797, 0.8988], ["O", 0.7617, 0.7225, 0.7202], ["O", 0.4707, 0.6539, 0.7885], ["O", 0.8342, 0.166, 0.958], ["O", 0.8967, 0.2666, 0.7822], ["O", 0.864, 0.2251, 0.7229], ["O", 0.1679, 0.8323, 0.9587], ["Tm", 0.5559, 0.981, 0.8646], ["O", 0.959, 0.9372, 0.7561], ["O", 0.8137, 0.6495, 0.96], ["O", 0.0557, 0.1721, 0.9133], ["O", 0.8843, 0.0101, 0.8063], ["O", 0.6722, 0.3511, 0.9611], ["Ti", 0.6626, 0.671, 0.6836], ["O", 0.3688, 0.3644, 0.8834], ["Tm", 0.6635, 0.8478, 0.8047], ["Tm", 0.8256, 0.9941, 0.9287], ["Tm", 0.435, 0.5913, 0.8707], ["O", 0.3612, 0.8477, 0.7816], ["O", 0.9839, 0.6902, 0.7351], ["O", 0.3119, 0.1623, 0.9592], ["Ti", 0.0082, 0.2917, 0.6949], ["Tm", 0.8786, 0.0923, 0.7578], ["O", 0.0103, 0.9926, 0.6687], ["O", 0.8135, 0.5145, 0.8468], ["O", 0.9768, 0.8138, 0.8445], ["Tm", 0.5556, 0.5185, 0.799], ["Tm", 0.2823, 0.292, 0.9296], ["O", 0.1897, 0.2864, 0.7929], ["O", 0.5859, 0.1862, 0.8485], ["Tm", 0.1798, 0.8495, 0.8688], ["Tm", 0.1884, 0.1411, 0.6917], ["O", 0.3396, 0.7236, 0.6619], ["Tm", 0.3408, 0.9439, 0.6852], ["Ti", 0.9526, 0.6427, 0.817], ["O", 0.5051, 0.7074, 0.9097], ["O", 0.8813, 0.4987, 0.7907], ["Tm", 0.0364, 0.035, 0.878], ["Tm", 0.9912, 0.8025, 0.6915], ["Tm", 0.7966, 0.6775, 0.8722], ["Tm", 0.0689, 0.9853, 0.804], ["Tm", 0.3395, 0.0173, 0.9325], ["Tm", 0.4049, 0.09, 0.814], ["Tm", 0.3027, 0.5507, 0.6844], ["Tm", 0.4584, 0.782, 0.7483], ["Tm", 0.5556, 0.3391, 0.871], ["O", 0.3294, 0.825, 0.7221], ["Tm", 0.6697, 0.1909, 0.9319], ["O", 0.0193, 0.505, 0.9592], ["Ti", 0.8685, 0.12, 0.8384], ["O", 0.3518, 0.7045, 0.9595], ["O", 0.4975, 0.474, 0.9571], ["O", 0.1776, 0.9666, 0.7134], ["O", 0.0318, 0.7823, 0.7885], ["O", 0.337, 0.1395, 0.6646], ["O", 0.1227, 0.2519, 0.7238], ["O", 0.1606, 0.5185, 0.7704], ["O", 0.6981, 0.3632, 0.6653], ["O", 0.5106, 0.7849, 0.8438], ["O", 0.1395, 0.8055, 0.6633], ["Ti", 0.5036, 0.8297, 0.9344], ["O", 0.8183, 0.0185, 0.871], ["O", 0.671, 0.9265, 0.7609], ["O", 0.8424, 0.3193, 0.9054], ["O", 0.1673, 0.327, 0.6667], ["O", 0.8677, 0.8503, 0.9027], ["O", 0.2554, 0.0466, 0.7806], ["O", 0.0586, 0.1883, 0.8453], ["O", 0.3392, 0.8461, 0.9055], ["O", 0.7305, 0.3754, 0.7332], ["O", 0.9613, 0.9648, 0.9599], ["O", 0.4701, 0.3237, 0.8245], ["Tm", 0.9907, 0.8179, 0.9351], ["O", 0.6828, 0.506, 0.904], ["Tm", 0.2085, 0.8699, 0.7531], ["Tm", 0.085, 0.3921, 0.8083], ["O", 0.7533, 0.6943, 0.7891], ["O", 0.8683, 0.2171, 0.6655], ["O", 0.6055, 0.5936, 0.8483], ["O", 0.6689, 0.8178, 0.6671], ["O", 0.3563, 0.9067, 0.8417], ["Tm", 0.2807, 0.4126, 0.7534], ["Ti", 0.5533, 0.2794, 0.7468], ["Ti", 0.6629, 0.4964, 0.9437], ["O", 0.2169, 0.0664, 0.8435], ["O", 0.4734, 0.3919, 0.758], ["O", 0.4916, 0.53, 0.6674], ["O", 0.807, 0.6681, 0.6639], ["O", 0.6854, 0.0511, 0.8227], ["O", 0.141, 0.4982, 0.9011], ["Tm", 0.2736, 0.2939, 0.8378], ["O", 0.1015, 0.6386, 0.8352], ["Tm", 0.177, 0.6626, 0.9311], ["O", 0.1627, 0.9751, 0.9041], ["Tm", 0.0132, 0.3348, 0.9331], ["Tm", 0.3246, 0.7134, 0.8169], ["Tm", 0.9495, 0.4555, 0.7465], ["O", 0.2749, 0.4992, 0.8367], ["O", 0.1867, 0.3589, 0.9599], ["O", 0.543, 0.0337, 0.6651], ["O", 0.4851, 0.1452, 0.7189]]}, "structure_after_r2scan": {"lattice_angstrom": [[9.567, 5.524, 0.0], [-9.567, 5.524, 0.0], [0.0, 0.0, 44.914]], "sites_fractional": [["Ga", 0.0003, 0.5015, 0.6169], ["Ga", 0.1621, 0.8297, 0.6229], ["Ga", 0.0011, 0.999, 0.6278], ["Ga", 0.168, 0.3313, 0.6251], ["Ga", 0.3381, 0.6794, 0.6228], ["Ga", 0.3375, 0.1625, 0.6252], ["Ga", 0.497, 0.5008, 0.6256], ["Ga", 0.6671, 0.8347, 0.6258], ["Ga", 0.5107, 0.0058, 0.6246], ["Ga", 0.6684, 0.3362, 0.6263], ["Ga", 0.8294, 0.6669, 0.6226], ["Ga", 0.8356, 0.171, 0.6256], ["N", 0.1664, 0.6668, 0.6081], ["N", 0.3357, 0.9949, 0.6102], ["N", 0.1678, 0.1649, 0.6115], ["N", 0.3313, 0.503, 0.6113], ["N", 0.5081, 0.8396, 0.6093], ["N", 0.5003, 0.3357, 0.6113], ["N", 0.6626, 0.6665, 0.6099], ["N", 0.8362, 0.0027, 0.6124], ["N", 0.6732, 0.1734, 0.6098], ["N", 0.8343, 0.5031, 0.6095], ["N", 0.9968, 0.8345, 0.61], ["N", 0.0036, 0.3349, 0.6101], ["Ga", 0.168, 0.6681, 0.5653], ["Ga", 0.3344, 0.9997, 0.5671], ["Ga", 0.1666, 0.1656, 0.5678], ["Ga", 0.3332, 0.5001, 0.5675], ["Ga", 0.5022, 0.8352, 0.5666], ["Ga", 0.5, 0.3338, 0.5677], ["Ga", 0.6651, 0.6668, 0.5669], ["Ga", 0.8338, 0.9999, 0.5682], ["Ga", 0.6675, 0.1675, 0.5671], ["Ga", 0.8314, 0.5, 0.566], ["Ga", 0.9995, 0.8344, 0.5669], ["Ga", 0.0004, 0.3316, 0.5662], ["N", 0.0, 0.5, 0.5526], ["N", 0.1667, 0.8333, 0.5526], ["N", 0.0, 0.0, 0.5526], ["N", 0.1667, 0.3333, 0.5526], ["N", 0.3333, 0.6667, 0.5526], ["N", 0.3333, 0.1667, 0.5526], ["N", 0.5, 0.5, 0.5526], ["N", 0.6667, 0.8333, 0.5526], ["N", 0.5, 0.0, 0.5526], ["N", 0.6667, 0.3333, 0.5526], ["N", 0.8333, 0.6667, 0.5526], ["N", 0.8333, 0.1667, 0.5526], ["Ga", 0.0, 0.5, 0.509], ["Ga", 0.1667, 0.8333, 0.509], ["Ga", 0.0, 0.0, 0.509], ["Ga", 0.1667, 0.3333, 0.509], ["Ga", 0.3333, 0.6667, 0.509], ["Ga", 0.3333, 0.1667, 0.509], ["Ga", 0.5, 0.5, 0.509], ["Ga", 0.6667, 0.8333, 0.509], ["Ga", 0.5, 0.0, 0.509], ["Ga", 0.6667, 0.3333, 0.509], ["Ga", 0.8333, 0.6667, 0.509], ["Ga", 0.8333, 0.1667, 0.509], ["N", 0.1667, 0.6667, 0.4948], ["N", 0.3333, 1.0, 0.4948], ["N", 0.1667, 0.1667, 0.4948], ["N", 0.3333, 0.5, 0.4948], ["N", 0.5, 0.8333, 0.4948], ["N", 0.5, 0.3333, 0.4948], ["N", 0.6667, 0.6667, 0.4948], ["N", 0.8333, 1.0, 0.4948], ["N", 0.6667, 0.1667, 0.4948], ["N", 0.8333, 0.5, 0.4948], ["N", 0.0, 0.8333, 0.4948], ["N", 1.0, 0.3333, 0.4948], ["Ga", 0.1667, 0.6667, 0.4512], ["Ga", 0.3333, 1.0, 0.4512], ["Ga", 0.1667, 0.1667, 0.4512], ["Ga", 0.3333, 0.5, 0.4512], ["Ga", 0.5, 0.8333, 0.4512], ["Ga", 0.5, 0.3333, 0.4512], ["Ga", 0.6667, 0.6667, 0.4512], ["Ga", 0.8333, 1.0, 0.4512], ["Ga", 0.6667, 0.1667, 0.4512], ["Ga", 0.8333, 0.5, 0.4512], ["Ga", 0.0, 0.8333, 0.4512], ["Ga", 1.0, 0.3333, 0.4512], ["N", 0.0, 0.5, 0.437], ["N", 0.1667, 0.8333, 0.437], ["N", 0.0, 0.0, 0.437], ["N", 0.1667, 0.3333, 0.437], ["N", 0.3333, 0.6667, 0.437], ["N", 0.3333, 0.1667, 0.437], ["N", 0.5, 0.5, 0.437], ["N", 0.6667, 0.8333, 0.437], ["N", 0.5, 0.0, 0.437], ["N", 0.6667, 0.3333, 0.437], ["N", 0.8333, 0.6667, 0.437], ["N", 0.8333, 0.1667, 0.437], ["Ga", 0.0, 0.5, 0.3934], ["Ga", 0.1667, 0.8333, 0.3934], ["Ga", 0.0, 0.0, 0.3934], ["Ga", 0.1667, 0.3333, 0.3934], ["Ga", 0.3333, 0.6667, 0.3934], ["Ga", 0.3333, 0.1667, 0.3934], ["Ga", 0.5, 0.5, 0.3934], ["Ga", 0.6667, 0.8333, 0.3934], ["Ga", 0.5, 0.0, 0.3934], ["Ga", 0.6667, 0.3333, 0.3934], ["Ga", 0.8333, 0.6667, 0.3934], ["Ga", 0.8333, 0.1667, 0.3934], ["N", 0.1667, 0.6667, 0.3791], ["N", 0.3333, 1.0, 0.3791], ["N", 0.1667, 0.1667, 0.3791], ["N", 0.3333, 0.5, 0.3791], ["N", 0.5, 0.8333, 0.3791], ["N", 0.5, 0.3333, 0.3791], ["N", 0.6667, 0.6667, 0.3791], ["N", 0.8333, 1.0, 0.3791], ["N", 0.6667, 0.1667, 0.3791], ["N", 0.8333, 0.5, 0.3791], ["N", 0.0, 0.8333, 0.3791], ["N", 1.0, 0.3333, 0.3791], ["H", 0.3333, 1.0, 0.3564], ["H", 0.1667, 0.1667, 0.3564], ["H", 0.3333, 0.5, 0.3564], ["H", 0.5, 0.8333, 0.3564], ["H", 0.6667, 0.6667, 0.3564], ["H", 0.6667, 0.1667, 0.3564], ["H", 0.8333, 0.5, 0.3564], ["H", 0.0, 0.8333, 0.3564], ["H", 1.0, 0.3333, 0.3564], ["Ga", 0.0015, 0.4993, 0.9994], ["Ga", 0.1674, 0.8306, 0.0005], ["Ga", 0.9959, 0.9965, 0.9995], ["Ga", 0.1678, 0.3343, 0.0005], ["Ga", 0.3349, 0.6691, 0.0003], ["Ga", 0.3284, 0.1642, 0.0004], ["Ga", 0.4948, 0.4957, 0.9996], ["Ga", 0.6651, 0.8338, 0.0], ["Ga", 0.4987, 0.9983, 0.0005], ["Ga", 0.6662, 0.3329, 0.0031], ["Ga", 0.8308, 0.6642, 0.0023], ["Ga", 0.8335, 0.164, 0.9999], ["N", 0.1672, 0.6654, 0.0147], ["N", 0.332, 0.999, 0.0145], ["N", 0.162, 0.1641, 0.0143], ["N", 0.3347, 0.5021, 0.0142], ["N", 0.5005, 0.8341, 0.0151], ["N", 0.4968, 0.3312, 0.0148], ["N", 0.6623, 0.6644, 0.0137], ["N", 0.8312, 0.998, 0.0146], ["N", 0.6671, 0.1657, 0.0143], ["N", 0.8353, 0.4996, 0.0151], ["N", 0.9996, 0.8307, 0.0143], ["N", 0.9991, 0.3314, 0.0142], ["Ga", 0.1668, 0.6665, 0.0578], ["Ga", 0.3332, 0.9999, 0.0578], ["Ga", 0.1656, 0.1662, 0.0576], ["Ga", 0.3337, 0.5006, 0.0577], ["Ga", 0.5001, 0.8334, 0.058], ["Ga", 0.499, 0.3331, 0.058], ["Ga", 0.6654, 0.6665, 0.0576], ["Ga", 0.8332, 0.9999, 0.0577], ["Ga", 0.667, 0.1659, 0.0579], ["Ga", 0.8346, 0.5003, 0.0582], ["Ga", 0.0006, 0.8336, 0.0578], ["Ga", 0.9998, 0.3331, 0.0575], ["N", 0.0, 0.5, 0.0721], ["N", 0.1667, 0.8333, 0.0721], ["N", 0.0, 0.0, 0.0721], ["N", 0.1667, 0.3333, 0.0721], ["N", 0.3333, 0.6667, 0.0721], ["N", 0.3333, 0.1667, 0.0721], ["N", 0.5, 0.5, 0.0721], ["N", 0.6667, 0.8333, 0.0721], ["N", 0.5, 0.0, 0.0721], ["N", 0.6667, 0.3333, 0.0721], ["N", 0.8333, 0.6667, 0.0721], ["N", 0.8333, 0.1667, 0.0721], ["Ga", 0.0, 0.5, 0.1157], ["Ga", 0.1667, 0.8333, 0.1157], ["Ga", 0.0, 0.0, 0.1157], ["Ga", 0.1667, 0.3333, 0.1157], ["Ga", 0.3333, 0.6667, 0.1157], ["Ga", 0.3333, 0.1667, 0.1157], ["Ga", 0.5, 0.5, 0.1157], ["Ga", 0.6667, 0.8333, 0.1157], ["Ga", 0.5, 0.0, 0.1157], ["Ga", 0.6667, 0.3333, 0.1157], ["Ga", 0.8333, 0.6667, 0.1157], ["Ga", 0.8333, 0.1667, 0.1157], ["N", 0.1667, 0.6667, 0.1299], ["N", 0.3333, 1.0, 0.1299], ["N", 0.1667, 0.1667, 0.1299], ["N", 0.3333, 0.5, 0.1299], ["N", 0.5, 0.8333, 0.1299], ["N", 0.5, 0.3333, 0.1299], ["N", 0.6667, 0.6667, 0.1299], ["N", 0.8333, 1.0, 0.1299], ["N", 0.6667, 0.1667, 0.1299], ["N", 0.8333, 0.5, 0.1299], ["N", 0.0, 0.8333, 0.1299], ["N", 1.0, 0.3333, 0.1299], ["Ga", 0.1667, 0.6667, 0.1735], ["Ga", 0.3333, 1.0, 0.1735], ["Ga", 0.1667, 0.1667, 0.1735], ["Ga", 0.3333, 0.5, 0.1735], ["Ga", 0.5, 0.8333, 0.1735], ["Ga", 0.5, 0.3333, 0.1735], ["Ga", 0.6667, 0.6667, 0.1735], ["Ga", 0.8333, 1.0, 0.1735], ["Ga", 0.6667, 0.1667, 0.1735], ["Ga", 0.8333, 0.5, 0.1735], ["Ga", 0.0, 0.8333, 0.1735], ["Ga", 1.0, 0.3333, 0.1735], ["N", 0.0, 0.5, 0.1877], ["N", 0.1667, 0.8333, 0.1877], ["N", 0.0, 0.0, 0.1877], ["N", 0.1667, 0.3333, 0.1877], ["N", 0.3333, 0.6667, 0.1877], ["N", 0.3333, 0.1667, 0.1877], ["N", 0.5, 0.5, 0.1877], ["N", 0.6667, 0.8333, 0.1877], ["N", 0.5, 0.0, 0.1877], ["N", 0.6667, 0.3333, 0.1877], ["N", 0.8333, 0.6667, 0.1877], ["N", 0.8333, 0.1667, 0.1877], ["Ga", 0.0, 0.5, 0.2313], ["Ga", 0.1667, 0.8333, 0.2313], ["Ga", 0.0, 0.0, 0.2313], ["Ga", 0.1667, 0.3333, 0.2313], ["Ga", 0.3333, 0.6667, 0.2313], ["Ga", 0.3333, 0.1667, 0.2313], ["Ga", 0.5, 0.5, 0.2313], ["Ga", 0.6667, 0.8333, 0.2313], ["Ga", 0.5, 0.0, 0.2313], ["Ga", 0.6667, 0.3333, 0.2313], ["Ga", 0.8333, 0.6667, 0.2313], ["Ga", 0.8333, 0.1667, 0.2313], ["N", 0.1667, 0.6667, 0.2456], ["N", 0.3333, 1.0, 0.2456], ["N", 0.1667, 0.1667, 0.2456], ["N", 0.3333, 0.5, 0.2456], ["N", 0.5, 0.8333, 0.2456], ["N", 0.5, 0.3333, 0.2456], ["N", 0.6667, 0.6667, 0.2456], ["N", 0.8333, 1.0, 0.2456], ["N", 0.6667, 0.1667, 0.2456], ["N", 0.8333, 0.5, 0.2456], ["N", 0.0, 0.8333, 0.2456], ["N", 1.0, 0.3333, 0.2456], ["H", 0.3333, 1.0, 0.2683], ["H", 0.1667, 0.1667, 0.2683], ["H", 0.3333, 0.5, 0.2683], ["H", 0.5, 0.8333, 0.2683], ["H", 0.6667, 0.6667, 0.2683], ["H", 0.6667, 0.1667, 0.2683], ["H", 0.8333, 0.5, 0.2683], ["H", 0.0, 0.8333, 0.2683], ["H", 1.0, 0.3333, 0.2683], ["O", 0.631, 0.9899, 0.9122], ["O", 0.499, 0.0023, 0.9596], ["Ti", 0.8635, 0.7367, 0.7549], ["Tm", 0.7333, 0.2703, 0.8135], ["O", 0.4019, 0.5745, 0.725], ["Tm", 0.9623, 0.4661, 0.8752], ["O", 0.6536, 0.8453, 0.9589], ["O", 0.9021, 0.2946, 0.8427], ["O", 0.4968, 0.1897, 0.9096], ["O", 0.0699, 0.4577, 0.7046], ["O", 0.566, 0.1844, 0.782], ["Tm", 0.6804, 0.2026, 0.6925], ["O", 0.0153, 0.6698, 0.8992], ["O", 0.7583, 0.7125, 0.7199], ["O", 0.4631, 0.6332, 0.7885], ["O", 0.8341, 0.1609, 0.9582], ["O", 0.8865, 0.2519, 0.7826], ["O", 0.8586, 0.2091, 0.7233], ["O", 0.1672, 0.8253, 0.959], ["Tm", 0.5401, 0.9594, 0.8661], ["O", 0.9544, 0.9236, 0.7562], ["O", 0.8092, 0.6428, 0.9606], ["O", 0.056, 0.1652, 0.9138], ["O", 0.8748, 0.994, 0.8069], ["O", 0.6721, 0.3473, 0.9616], ["Ti", 0.6572, 0.6647, 0.6836], ["O", 0.3695, 0.3545, 0.8831], ["Tm", 0.655, 0.8266, 0.8071], ["Tm", 0.8239, 0.9868, 0.9283], ["Tm", 0.4289, 0.578, 0.871], ["O", 0.3553, 0.8315, 0.7814], ["O", 0.9774, 0.6762, 0.7349], ["O", 0.3089, 0.154, 0.9599], ["Ti", 0.0047, 0.2782, 0.6956], ["Tm", 0.8686, 0.0735, 0.7588], ["O", 0.0121, 0.9875, 0.6691], ["O", 0.8007, 0.4944, 0.8479], ["O", 0.9696, 0.7973, 0.8439], ["Tm", 0.5539, 0.5021, 0.7988], ["Tm", 0.2839, 0.2844, 0.9298], ["O", 0.1851, 0.2678, 0.7932], ["O", 0.5726, 0.1643, 0.8497], ["Tm", 0.1719, 0.8391, 0.8684], ["Tm", 0.1924, 0.1299, 0.6931], ["O", 0.3381, 0.7204, 0.6618], ["Tm", 0.338, 0.9234, 0.6851], ["Ti", 0.941, 0.6252, 0.8165], ["O", 0.5008, 0.7037, 0.9092], ["O", 0.8628, 0.4795, 0.7908], ["Tm", 0.0338, 0.027, 0.8785], ["Tm", 0.986, 0.7902, 0.6918], ["Tm", 0.7913, 0.6674, 0.872], ["Tm", 0.06, 0.9683, 0.8042], ["Tm", 0.3367, 0.0094, 0.9327], ["Tm", 0.3963, 0.0687, 0.8137], ["Tm", 0.2932, 0.5474, 0.6863], ["Tm", 0.4547, 0.7637, 0.7492], ["Tm", 0.5559, 0.3277, 0.8715], ["O", 0.3199, 0.7968, 0.7214], ["Tm", 0.6689, 0.1862, 0.9326], ["O", 0.0227, 0.5011, 0.9592], ["Ti", 0.8578, 0.1018, 0.8397], ["O", 0.3515, 0.7004, 0.9597], ["O", 0.4947, 0.468, 0.9574], ["O", 0.1763, 0.9501, 0.713], ["O", 0.0258, 0.7643, 0.7884], ["O", 0.3367, 0.1299, 0.6645], ["O", 0.1203, 0.2408, 0.7238], ["O", 0.1535, 0.5007, 0.7718], ["O", 0.6969, 0.355, 0.6652], ["O", 0.4966, 0.7672, 0.844], ["O", 0.1335, 0.7948, 0.6625], ["Ti", 0.5048, 0.8249, 0.9351], ["O", 0.8153, 0.0027, 0.8727], ["O", 0.6648, 0.9071, 0.7629], ["O", 0.8418, 0.3119, 0.9061], ["O", 0.1666, 0.325, 0.667], ["O", 0.8668, 0.8402, 0.9031], ["O", 0.2463, 0.0261, 0.7806], ["O", 0.0518, 0.173, 0.8444], ["O", 0.3394, 0.8434, 0.9046], ["O", 0.7211, 0.3555, 0.7332], ["O", 0.9585, 0.9569, 0.96], ["O", 0.4695, 0.3099, 0.825], ["Tm", 0.9874, 0.8074, 0.9355], ["O", 0.6781, 0.5003, 0.9043], ["Tm", 0.2006, 0.8489, 0.7531], ["Tm", 0.076, 0.3686, 0.8096], ["O", 0.7514, 0.6803, 0.7892], ["O", 0.8659, 0.2083, 0.6658], ["O", 0.604, 0.5925, 0.8469], ["O", 0.6675, 0.8139, 0.6671], ["O", 0.3434, 0.8853, 0.8412], ["Tm", 0.2766, 0.3978, 0.7543], ["Ti", 0.5451, 0.2577, 0.7473], ["Ti", 0.6598, 0.4902, 0.944], ["O", 0.2107, 0.0496, 0.8438], ["O", 0.467, 0.3716, 0.7584], ["O", 0.487, 0.5264, 0.667], ["O", 0.8013, 0.662, 0.6635], ["O", 0.6763, 0.0319, 0.8246], ["O", 0.1405, 0.4907, 0.901], ["Tm", 0.2706, 0.2779, 0.838], ["O", 0.0874, 0.6159, 0.8346], ["Tm", 0.1789, 0.6574, 0.9303], ["O", 0.1593, 0.9656, 0.9047], ["Tm", 0.0146, 0.3281, 0.9333], ["Tm", 0.3106, 0.6926, 0.8165], ["Tm", 0.9388, 0.4317, 0.7479], ["O", 0.2676, 0.4815, 0.8372], ["O", 0.1886, 0.3524, 0.9602], ["O", 0.5419, 0.0262, 0.6647], ["O", 0.4779, 0.1255, 0.7188]]}, "definitions": "The barrier for holes is the channel's valence edge less the insulator's, and that for electrons is the insulator's conduction edge less the channel's. By our own rule, the glass's valence edge passes over one filled level for every 20 anions, which in oxides usually puts it 0.2 to 0.7 eV under the highest, and with nitrogen can put it further. Its conduction edge passes over up to as many empty levels that are spread over fewer than ten atoms.", "run_times": ["r²SCAN and HSE06 on the channel's crystal in our DFT code (4 atoms): 11 s on 16 vCPUs (Intel Xeon).", "melt, quench and vibrations of the glass with PET-MAD, 6 runs (104 atoms): 790 to 1,657 s each on 4 vCPUs (AMD EPYC, Intel Xeon).", "r²SCAN relaxation of the glass in our DFT code, 6 runs (104 atoms): 150 to 540 s each on 16 vCPUs (AMD EPYC, Intel Xeon).", "levels of the glass in our DFT code, once with HSE06 and twice with dielectric-dependent PBE0, 6 runs (104 atoms): 313 to 542 s each on 16 vCPUs (AMD EPYC, Intel Xeon).", "melt and quench of the insulator on the channel with PET-MAD, 10 runs (281 atoms): 773 to 3,051 s each on 16 vCPUs (AMD EPYC, Intel Xeon).", "r²SCAN relaxation of the stack in our DFT code, 10 runs (371 atoms): 393 to 1,721 s each on 16 vCPUs (AMD EPYC, Intel Xeon)."]}